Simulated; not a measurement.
{"formula": "Na3PaPu3Se8", "space_group": "R-3m", "property": "band gap", "method": {"name": "HSE06, without phonons or spin–orbit coupling", "program": "dft", "known_error": "We have no test on such magnets, and in our tests on four magnetic dioxides of actinides HSE06 missed the measured gap by 0.3 eV on average."}, "notes": ["Spin–orbit coupling, which is left out, splits a partly filled f shell, and may change this gap markedly.", "The remaining notes are on the crystal's structure and ground state.", "Few compounds of Pa have been made, so a missing competing phase is likelier than usual.", "A partly filled 5f shell has several states in r²SCAN, and a calculation can end in one that is up to 0.1 eV per atom above the lowest, with another gap and another ranking of the magnetic orders.", "The ground state's moments on protactinium and plutonium are the spins alone, without the orbital moments that spin–orbit coupling brings. The real moments on protactinium and plutonium, and their order, may be quite different, or they may vanish.", "r²SCAN puts the filled 5f levels of protactinium and plutonium too high and the empty ones too low, so the real gap may be much wider than r²SCAN's.", "r²SCAN+rVV10 can choose the wrong magnetic order, or give one to a crystal that really has none."], "caution": "Some of these results are doubtful; see the notes after them.", "structure": {"cell": {"a": 8.452, "c": 20.395}, "sites": [["Na", "9d", 0.5, 0, 0.5], ["Pa", "3a", 0, 0, 0], ["Pu", "9e", 0.5, 0, 0], ["Se", "6c", 0, 0, 0.2548], ["Se", "18h", 0.1626, 0.8374, 0.0775]], "relaxed_in": "r²SCAN+rVV10", "starting_structure": "a calculated one from the Alexandria database"}, "values": {"band_gap_eV": 1.73, "gap_type": "direct", "valence_top_at": "Γ", "conduction_bottom_at": "Γ", "least_direct_gap_eV": 1.73, "band_gap_with_spin_orbit_eV": null}, "ground_state": {"method": "r²SCAN+rVV10", "program": "dft", "energy_above_hull_meV_per_atom": 18, "band_gap_eV": 0.19, "band_gap_with_spin_orbit_eV": 0.16, "magnetic_order": "ferromagnetic", "kind_of_order_is_decided_in_this_method": false}, "notes_on_the_results": {"notes": ["Both edges belong to the majority spin.", "HSE06's state is the lower of two that were found with the d or f orbitals filled differently, by 44 meV per atom.", "HSE06 with spin–orbit coupling isn't set up here for magnets. The change that the coupling makes in r²SCAN+rVV10 would leave a gap of 1.69 eV, but what it does to this partly filled shell there needn't hold in HSE06.", "The remaining notes are on the crystal's structure and ground state.", "The magnetic order is undecided, since the lowest states are too close to rank with confidence."]}, "run_times": {"this_property": ["HSE06 single point with band energies, 2 runs (15 atoms, 16 k-points, bands at 2 k-points, spin-polarised): 3.9 to 14 min each on 16 vCPUs (Intel Xeon).", "PBEsol+U single point, 6 runs (15 atoms, 9 k-points, spin-polarised): 19 s to 4.1 min each on 4 vCPUs (Intel Xeon), summing to 13 min.", "PBEsol+U search for the lowest filling of the orbitals (15 atoms, 9 k-points, spin-polarised, light settings): 1.9 min on 4 vCPUs (Intel Xeon).", "Together these used 5.7 vCPU-hours."]}}